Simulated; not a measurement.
{"formula": "C12H16Cl5N2Sb", "space_group": "P-1", "property": "electric field gradients and quadrupole couplings", "method": {"name": "r²SCAN+rVV10", "program": "dft", "known_error": "In our tests on 74 crystals, 83 quadrupole couplings of various elements lay typically 10% from the measured ones, and within 25% four times in five, though small ones can be far off."}, "notes": ["The gradients are for atoms at rest. Vzz is the tensor's principal value of largest size. A coupling is the size of eQVzz/h, for the isotope's tabulated quadrupole moment Q (Stone, IAEA, INDC(NDS)-0833, 2021). A site's number counts its element's sites in the structure's order.", "Spin–orbit coupling is left out, which can move the gradients at and beside Sb. In our tests it moved some heavy elements' by next to nothing, and Bi's in Bi₂Se₃ by over half.", "Our tests had no ²H, and no ¹⁴N in a molecule. Where water or a CH₃, NH₃ or NH₄ group turns, a measured coupling is an average, and can be far smaller.", "The remaining notes are on the crystal's structure and ground state.", "In a crystal of molecules, the gap in r²SCAN+rVV10 was typically 35 to 45% narrower than by G₀W₀ in our tests."], "values": {"sites": {"N1": {"Vzz_1e21_V_per_m2": 1.78, "asymmetry": 0.47, "isotope": "14N", "quadrupole_coupling_size_MHz": 0.878, "highest_NQR_line_MHz": 0.761}, "N2": {"Vzz_1e21_V_per_m2": 1.73, "asymmetry": 0.52, "isotope": "14N", "quadrupole_coupling_size_MHz": 0.857, "highest_NQR_line_MHz": 0.754}, "H1": {"Vzz_1e21_V_per_m2": 2.8, "asymmetry": 0.03, "isotope": "2H", "quadrupole_coupling_size_MHz": 0.194, "highest_NQR_line_MHz": 0.147}, "H2": {"Vzz_1e21_V_per_m2": 2.69, "asymmetry": 0.06, "isotope": "2H", "quadrupole_coupling_size_MHz": 0.186, "highest_NQR_line_MHz": 0.142}, "H3": {"Vzz_1e21_V_per_m2": 2.67, "asymmetry": 0.03, "isotope": "2H", "quadrupole_coupling_size_MHz": 0.184, "highest_NQR_line_MHz": 0.14}, "H4": {"Vzz_1e21_V_per_m2": 2.7, "asymmetry": 0.06, "isotope": "2H", "quadrupole_coupling_size_MHz": 0.186, "highest_NQR_line_MHz": 0.143}, "H5": {"Vzz_1e21_V_per_m2": 2.85, "asymmetry": 0.06, "isotope": "2H", "quadrupole_coupling_size_MHz": 0.197, "highest_NQR_line_MHz": 0.15}, "H6": {"Vzz_1e21_V_per_m2": 2.69, "asymmetry": 0.05, "isotope": "2H", "quadrupole_coupling_size_MHz": 0.186, "highest_NQR_line_MHz": 0.142}, "H7": {"Vzz_1e21_V_per_m2": 2.76, "asymmetry": 0.04, "isotope": "2H", "quadrupole_coupling_size_MHz": 0.191, "highest_NQR_line_MHz": 0.145}, "H8": {"Vzz_1e21_V_per_m2": 2.77, "asymmetry": 0.13, "isotope": "2H", "quadrupole_coupling_size_MHz": 0.191, "highest_NQR_line_MHz": 0.15}, "H9": {"Vzz_1e21_V_per_m2": 2.69, "asymmetry": 0.03, "isotope": "2H", "quadrupole_coupling_size_MHz": 0.186, "highest_NQR_line_MHz": 0.141}, "H10": {"Vzz_1e21_V_per_m2": 2.77, "asymmetry": 0.07, "isotope": "2H", "quadrupole_coupling_size_MHz": 0.191, "highest_NQR_line_MHz": 0.147}, "H11": {"Vzz_1e21_V_per_m2": 2.85, "asymmetry": 0.07, "isotope": "2H", "quadrupole_coupling_size_MHz": 0.197, "highest_NQR_line_MHz": 0.151}, "H12": {"Vzz_1e21_V_per_m2": 2.73, "asymmetry": 0.03, "isotope": "2H", "quadrupole_coupling_size_MHz": 0.189, "highest_NQR_line_MHz": 0.143}, "H13": {"Vzz_1e21_V_per_m2": 2.73, "asymmetry": 0.08, "isotope": "2H", "quadrupole_coupling_size_MHz": 0.189, "highest_NQR_line_MHz": 0.145}, "H14": {"Vzz_1e21_V_per_m2": 2.94, "asymmetry": 0.12, "isotope": "2H", "quadrupole_coupling_size_MHz": 0.203, "highest_NQR_line_MHz": 0.159}, "H15": {"Vzz_1e21_V_per_m2": 2.74, "asymmetry": 0.04, "isotope": "2H", "quadrupole_coupling_size_MHz": 0.19, "highest_NQR_line_MHz": 0.144}, "H16": {"Vzz_1e21_V_per_m2": 2.79, "asymmetry": 0.07, "isotope": "2H", "quadrupole_coupling_size_MHz": 0.193, "highest_NQR_line_MHz": 0.148}, "Sb": {"Vzz_1e21_V_per_m2": -4.85, "asymmetry": 0.12, "isotope": "121Sb", "quadrupole_coupling_size_MHz": 63.7, "highest_NQR_line_MHz": 19.1}, "C1": {"Vzz_1e21_V_per_m2": -3.75, "asymmetry": 0.76}, "C2": {"Vzz_1e21_V_per_m2": 2.89, "asymmetry": 0.18}, "C3": {"Vzz_1e21_V_per_m2": 0.93, "asymmetry": 0.6}, "C4": {"Vzz_1e21_V_per_m2": 2.85, "asymmetry": 0.11}, "C5": {"Vzz_1e21_V_per_m2": 4.38, "asymmetry": 0.1}, "C6": {"Vzz_1e21_V_per_m2": 4.42, "asymmetry": 0.09}, "C7": {"Vzz_1e21_V_per_m2": -3.69, "asymmetry": 0.76}, "C8": {"Vzz_1e21_V_per_m2": 3.21, "asymmetry": 0.23}, "C9": {"Vzz_1e21_V_per_m2": -3.6, "asymmetry": 0.75}, "C10": {"Vzz_1e21_V_per_m2": 2.98, "asymmetry": 0.16}, "C11": {"Vzz_1e21_V_per_m2": 1.01, "asymmetry": 0.61}, "C12": {"Vzz_1e21_V_per_m2": -3.56, "asymmetry": 0.78}, "Cl1": {"Vzz_1e21_V_per_m2": 12.0, "asymmetry": 0.06, "Vzz_axis": "towards a neighbouring Sb", "isotope": "35Cl", "quadrupole_coupling_size_MHz": 23.8, "highest_NQR_line_MHz": 11.9}, "Cl2": {"Vzz_1e21_V_per_m2": 6.61, "asymmetry": 0.66, "Vzz_axis": "towards a neighbouring Sb", "isotope": "35Cl", "quadrupole_coupling_size_MHz": 13.1, "highest_NQR_line_MHz": 6.99}, "Cl3": {"Vzz_1e21_V_per_m2": 10.3, "asymmetry": 0.31, "Vzz_axis": "at 86° to the line to its nearest atom, an H", "isotope": "35Cl", "quadrupole_coupling_size_MHz": 20.4, "highest_NQR_line_MHz": 10.3}, "Cl4": {"Vzz_1e21_V_per_m2": 17.9, "asymmetry": 0.02, "Vzz_axis": "towards a neighbouring Sb", "isotope": "35Cl", "quadrupole_coupling_size_MHz": 35.3, "highest_NQR_line_MHz": 17.7}, "Cl5": {"Vzz_1e21_V_per_m2": 9.3, "asymmetry": 0.43, "Vzz_axis": "at 82° to the line to its nearest atom, an H", "isotope": "35Cl", "quadrupole_coupling_size_MHz": 18.4, "highest_NQR_line_MHz": 9.47}}}, "structure": {"cell": {"a": 9.002, "b": 10.258, "c": 10.254, "alpha": 99.06, "beta": 110.68, "gamma": 96.91}, "sites": [["N", "2i", 0.1396, 0.4258, 0.3513], ["N", "2i", 0.2815, 0.1593, 0.109], ["H", "2i", 0.0171, -0.0065, 0.391], ["H", "2i", 0.0333, 0.4926, 0.7871], ["H", "2i", 0.0595, 0.1355, 0.7637], ["H", "2i", 0.0893, 0.8397, 0.8951], ["H", "2i", 0.1033, 0.2303, 0.5713], ["H", "2i", 0.1091, 0.267, 0.0143], ["H", "2i", 0.1532, 0.9935, 0.7585], ["H", "2i", 0.2292, 0.4674, 0.321], ["H", "2i", 0.1827, 0.7503, 0.414], ["H", "2i", 0.2537, 0.5976, 0.7199], ["H", "2i", 0.2727, 0.9407, 0.314], ["H", "2i", 0.2526, 0.8708, 0.5758], ["H", "2i", 0.3076, 0.3418, 0.4917], ["H", "2i", 0.36, 0.2024, 0.0686], ["H", "2i", 0.334, 0.7223, 0.5683], ["H", "2i", 0.45, 0.0493, 0.2058], ["Sb", "2i", 0.4281, 0.6443, 0.1267], ["C", "2i", 0.0124, 0.5554, 0.7094], ["C", "2i", 0.0297, 0.1342, 0.1323], ["C", "2i", 0.0372, 0.0263, 0.7256], ["C", "2i", 0.0658, 0.2884, 0.4899], ["C", "2i", 0.0759, 0.0417, 0.2184], ["C", "2i", 0.095, 0.6956, 0.5707], ["C", "2i", 0.1359, 0.1933, 0.0799], ["C", "2i", 0.1319, 0.6149, 0.6713], ["C", "2i", 0.1815, 0.3496, 0.4488], ["C", "2i", 0.2308, 0.0122, 0.2488], ["C", "2i", 0.2234, 0.7625, 0.5298], ["C", "2i", 0.3314, 0.0711, 0.1912], ["Cl", "2i", 0.152, 0.6636, 0.1386], ["Cl", "2i", 0.2783, 0.3754, 0.8847], ["Cl", "2i", 0.4027, 0.8234, 0.966], ["Cl", "2i", 0.4366, 0.1699, 0.6614], ["Cl", "2i", 0.4625, 0.4707, 0.299]], "relaxed_in": "r²SCAN+rVV10", "starting_structure": "a measured one from the Crystallography Open Database"}, "ground_state": {"method": "r²SCAN+rVV10", "program": "dft", "energy_above_hull_meV_per_atom": 126, "magnetic_order": "none"}, "notes_on_the_results": {"notes": ["By Löwdin's projections, Cl1's p orbital along the axis of Vzz holds 1.68 electrons, and the two across it 1.93 each on average; Cl3's p orbital along the axis of Vzz holds 1.72 electrons, and the two across it 1.92 each on average; Cl4's p orbital along the axis of Vzz holds 1.61 electrons, and the two across it 1.94 each on average. These counts move charge from anions to cations, so they compare only between sites with like neighbours, and to about 0.03 electron. In our tests such counts followed large changes of a gradient, but not always those of about 10%.", "The remaining notes are on the crystal's structure and ground state.", "Its volume ends 7% smaller than in the measured structure from which it began. The calculation leaves out thermal and zero-point expansion."]}, "run_times": {"this_property": ["r²SCAN+rVV10 single point with electric field gradients (72 atoms, 48 k-points): 26 s on 16 vCPUs (AMD EPYC).", "r²SCAN+rVV10 single point (72 atoms, 48 k-points): 44 s on 16 vCPUs (AMD EPYC).", "Together these used 19 vCPU-minutes."]}}